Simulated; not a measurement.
{"formula": "Li4RhO4", "space_group": "P-1", "property": "electric field gradients and quadrupole couplings", "method": {"name": "r²SCAN", "program": "dft", "known_error": "In our tests on 74 crystals, none a known magnet or with a U, 83 quadrupole couplings lay typically 10% from the measured ones, but small ones can be far off, and in four salts with nearly degenerate d orbitals Fe's Mössbauer splittings were mostly 1.6 to 3 times too large."}, "notes": ["The gradients are for atoms at rest. Vzz is the tensor's principal value of largest size. A coupling is the size of eQVzz/h, for the isotope's tabulated quadrupole moment Q (Stone, IAEA, INDC(NDS)-0833, 2021). A site's number counts its element's sites in the structure's order.", "The gradients are those of the magnetic state, whose order, uneven filling of the orbitals or slight distortion can give a site a gradient or an asymmetry that the structure's symmetry forbids. Where it makes a site's atoms differ, the largest is given. An NQR line leaves out the hyperfine field of that order, which would split it.", "The remaining notes are on the crystal's structure and ground state.", "r²SCAN can choose the wrong magnetic order, or give one to a crystal that really has none."], "caution": "Some of these results are doubtful; see the notes after them.", "structure": {"cell": {"a": 3.068, "b": 5.012, "c": 6.201, "alpha": 80.95, "beta": 75.92, "gamma": 89.22}, "sites": [["Li", "2i", 0.3115, 0.9038, 0.3838], ["Li", "2i", 0.3972, 0.3684, 0.1925], ["Rh", "1a", 0, 0, 0], ["O", "2i", 0.1483, 0.8575, 0.7047], ["O", "2i", 0.441, 0.7528, 0.1099]], "relaxed_in": "r²SCAN", "starting_structure": "a calculated one from the Alexandria database"}, "values": {"sites": {"Li1": {"Vzz_1e21_V_per_m2": -0.138, "asymmetry": 0.93, "Vzz_axis": "at 17° to its shortest bond (to O)", "isotope": "7Li", "quadrupole_coupling_size_MHz": 0.134, "highest_NQR_line_MHz": 0.076}, "Li2": {"Vzz_1e21_V_per_m2": 0.192, "asymmetry": 0.22, "Vzz_axis": "towards a neighbouring O", "isotope": "7Li", "quadrupole_coupling_size_MHz": 0.186, "highest_NQR_line_MHz": 0.094}, "Rh": {"Vzz_1e21_V_per_m2": -13.8, "asymmetry": 0.13}, "O1": {"Vzz_1e21_V_per_m2": 9.0, "asymmetry": 0.48, "isotope": "17O", "quadrupole_coupling_size_MHz": 5.57, "highest_NQR_line_MHz": 1.6}, "O2": {"Vzz_1e21_V_per_m2": -6.69, "asymmetry": 0.79, "isotope": "17O", "quadrupole_coupling_size_MHz": 4.14, "highest_NQR_line_MHz": 1.13}}}, "ground_state": {"method": "r²SCAN", "program": "dft", "energy_above_hull_meV_per_atom": 0, "magnetic_order": "ferromagnetic", "kind_of_order_is_decided_in_this_method": false}, "notes_on_the_results": {"notes": ["Where the asymmetry is near 1, Vzz's sign and axis say little.", "The remaining notes are on the crystal's structure and ground state.", "The crystal's relaxation began in space group C2/m with 9 atoms in the primitive cell, and didn't keep that symmetry.", "The magnetic order is undecided, since an order that lay near or below parallel spins in rougher runs has no final run on this structure.", "Without a U, the gap in r²SCAN of a compound with moments on an open d shell can be several times too narrow.", "The ground state leaves out spin–orbit coupling, which is strong on Rh, and can change or remove the moments, and with them the order and any gap."]}, "run_times": {"this_property": ["r²SCAN single point with electric field gradients (36 atoms, 192 k-points, spin-polarised): 2.1 min on 16 vCPUs (Intel Xeon)."]}}